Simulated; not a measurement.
{"formula": "LuIr", "space_group": "Pm-3m", "property": "relaxed structure and ground state", "method": {"name": "B3LYP", "program": "dft", "in_general": "The crystal is relaxed with density functional theory in a plane-wave PAW code, using B3LYP, a hybrid functional that was fitted to molecules, with a fifth of exact exchange, with spin. DFT starts from a learned potential's guess (PET-MAD or PET-OMat) where that lies near the starting structure, and from the starting structure too where the guess goes far. A few collinear magnetic orders are tried wherever a moment survives, and the relaxation keeps the starting symmetry unless such an order lowers it. All this is at 0 K, for perfectly ordered crystals, without zero-point energy, spin–orbit coupling, a Hubbard U or long-range dispersion forces. Here r²SCAN relaxes each crystal first and searches its magnetic orders. B3LYP then relaxes it again on a coarser k-mesh, and its energy is corrected to the usual mesh by the change that r²SCAN shows between the two. In HSE06, where we tested it, that leaves an error of about 2 meV per atom in an insulator, and up to 20 in a metal. Where both functionals give a crystal no moments and a gap of over 0.15 eV, and r²SCAN shows that the coarser mesh displaces its structure, that is corrected in the same way."}, "notes": ["B3LYP began from r²SCAN's result, and ran on a coarser k-mesh. Its energy is corrected to the usual mesh by the change that r²SCAN shows between the two, which in a metal leaves it uncertain by 5 to 20 meV per atom."], "structure": {"cell": {"a": 3.386}, "sites": [["Lu", "1a", 0, 0, 0], ["Ir", "1b", 0.5, 0.5, 0.5]], "relaxed_in": "B3LYP", "starting_structure": "a measured one from the Crystallography Open Database", "before_relaxation": {"space_group": "Pm-3m", "cell": {"a": 3.332}, "sites": [["Lu", "1a", 0, 0, 0], ["Ir", "1b", 0.5, 0.5, 0.5]]}}, "values": {"volume_Å3_per_atom": 19.42, "density_g_per_cm3": 15.7, "formation_energy_eV_per_atom": -1.191, "band_gap_eV": 0.0, "magnetic_order": "ferromagnetic", "net_spin_moment_μB_per_formula_unit": 0.14, "largest_atomic_spin_moment_μB": 0.2}, "measured": ["Measured at an unlisted temperature: a = 3.332 Å (Dwight et al., Acta Crystallographica 18, 835, 1965; COD 2310895). The relaxed volume is 4.9% larger."], "notes_on_the_results": {"notes": ["Relaxed LuIr: space group Pm-3m, 2 atoms in the primitive cell, 19.42 Å³ per atom, 15.70 g/cm³", "Neighbours: Lu has 8 Ir at 2.93 Å and 6 Lu at 3.39 Å. Ir has 8 Lu at 2.93 Å and 6 Ir at 3.39 Å.", "Formation energy: −1.191 eV per atom, from hcp Lu (space group P6_3/mmc, ferromagnetic in the lowest state that our search found in B3LYP, unlike the real metal) and fcc Ir (space group Fm-3m).", "Magnetism: ferromagnetic, with a net moment of 0.14 μB per formula unit (μ₀M = 0.041 T). The moments within atomic spheres, whose radii are about 0.4 of each atom's shortest bond and so grow with it, are Ir 0.20 μB. This order is the lowest that a search in r²SCAN found from two collinear starts.", "r²SCAN had relaxed the crystal to 18.55 Å³ per atom.", "Band gap (B3LYP): none, so it is a metal."]}, "run_times": {"this_calculation": ["r²SCAN single point, 7 runs (2 atoms): from 1 s (1,458 k-points, light settings) to 35 s (5,488 k-points, spin-polarised) on 4 vCPUs, summing to 89 s.", "r²SCAN relaxation, 5 runs (2 atoms, 4 steps): from 22 s (5,488 k-points) to 2.9 min (5,488 k-points, spin-polarised) on 4 vCPUs, summing to 5.2 min.", "B3LYP single point, 3 runs (2 atoms, 1,372 k-points, spin-polarised): 49 s to 3.4 min each on 16 vCPUs, summing to 7.1 min.", "B3LYP relaxation (2 atoms, 1,372 k-points, spin-polarised, 5 steps): 7.0 min on 16 vCPUs (AMD EPYC).", "Together these used 4.2 vCPU-hours."]}}